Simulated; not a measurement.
{"material": "Cd on BeTe(110)", "family": "semiconductors under one contact", "design": {"semiconductor": "BeTe", "face": "(110)", "contact": "Cd"}, "name": "Cd on BeTe(110)", "semiconductor": "BeTe", "semiconductor_face": "(110)", "contact": "Cd", "contact_structure": "hcp", "contact_space_group": "P6_3/mmc", "spin": "none, so any magnetic order is left out", "terminating_element": null, "segregated_element": null, "method": "Periodic cells of alternating semiconductor and contact, each with two interfaces and its own orientation of the contact, which takes the strain. The learned potential PET-MAD chose each cell's endings and arrangement. Our DFT code then relaxed all but the semiconductor's middle in r²SCAN (PAW, 480 eV). A barrier joins r²SCAN's Fermi level to the bulk's HSE06 band edges through the electrostatic potential in that middle, with spin–orbit coupling in the valence edge. It and the interface energy are means of the cell's two interfaces. The interface energy is against the bulk semiconductor and the strained contact, whose strain energy is the learned potential's, at the chemical potentials given, which are in the middle of any range that is left free, and against the pure element for any added atoms. That with no reservoir has each cell at the potentials that favour it least, of those that the two crystals allow. A relaxation has settled once its forces are under 0.12 eV/Å and the next step promises under 0.03 eV, or once they are under 0.35 eV/Å and two steps have gained under 0.03 eV.", "check_against_measurements": {"summary": "The calculated electron barriers were compared with 84 published values, for cleanly laid metals and a few silicides on 16 semiconductors, and their difference between two semiconductors under one contact was 0.42 eV off (root mean square), or 0.38 eV without two partly finished cases. Diamond, SiC, GaN and ZnO were then set aside, as their barriers had been 0.6 to 1.2 eV off in separate checks of changing the contact, and on the other eleven it was 0.30 eV off, against 0.58 eV for predicting none, with barriers that were 0.16 eV too low on average, and nearly 0.4 eV on ZnS, ZnTe and CdTe. The difference between two contacts on one III–V crystal was worse than predicting none, and so was that between two nitrides or other such compounds on Si or Ge. On Ge, counting a later comparison, six of the seven contacts that were calculated under 0.35 eV measure 0.49 to 0.60. The ordered alloys, InAs, GaSb, AlSb, AlP, BP, BAs, BeTe, CdSe, the polar faces of CdS, compound contacts on any of these but Si and Ge, hole barriers, interface energies and the effect of changing the face are unchecked.", "properties": {"electron barrier": {"bar": "missed, with an error in a change of 0.42 eV, against a bar of 0.40 and 1.50 for predicting no change, once two partly finished cases are counted", "least_change_taken_as_resolved": "0.45 eV"}}, "failed": {"a barrier's change between two contacts on one III–V crystal": "an error in a change of 0.22 eV, against a bar of 0.40 and 0.17 for predicting no change", "a barrier's change between two nitrides or other such compounds on Si or Ge": "an error in a change of 0.36 eV, against a bar of 0.40 and 0.26 for predicting no change"}}, "notes": ["every interface is clean and at 0 K; the search lets the outer 3 to 4 Å of each crystal mix, which for a reactive metal can take up most or all of the contact, as that may be only 11 Å thick", "the search is short and can miss the lowest arrangement, and the barriers have no image lowering or band bending", "the k-mesh is shifted to leave out the zone's centre, so states at a band's very edge aren't sampled; a negative barrier means that the Fermi level lies in the band, and its size is rough", "VASP supplied the band edges' small steps from the k-mesh to the true extrema, and the spin–orbit shift"], "caution": "Some of these results are doubtful; see the notes after them.", "electron_barrier_eV": 1.92, "hole_barrier_eV": 0.49, "hse06_band_gap_eV": 2.41, "interface_energy_J_per_m2": 0.21, "interface_energy_with_no_reservoir_J_per_m2": 0.58, "values_are": "means over the cells", "cells_without_a_result": 0, "barrier_standard_error_eV": 0.09, "barrier_standard_error_is": "from these cells' scatter", "chemical_potentials_against_the_elements_eV": {"Be": -0.47, "Te": -0.47, "Cd": 0.0}, "cells": [{"contact_face": "(10-10)", "contact_strains_percent": [1.2, -2.1], "area_angstrom2": 68.0, "formula": "Be39Cd45Te46", "electron_barrier_eV": 1.85, "hole_barrier_eV": 0.55, "interface_energy_J_per_m2": 0.18, "rough_electron_barriers_at_the_semiconductors_upper_and_lower_faces_from_the_field_in_its_middle_eV": [1.91, 1.8], "k_mesh": [6, 2, 1], "largest_force_eV_per_angstrom": 0.067, "relaxation_settled": true, "thickest_mixed_layer_angstrom": 2.8, "contact_atoms": 45, "contact_atoms_over_3.6_angstrom_from_the_semiconductors": 29, "structure_from_the_learned_potential": {"lattice_angstrom": [[0.0, 5.66, 0.0], [-12.007, 0.0, 0.0], [4.382, 0.117, 44.92]], "species": ["Cd", "Cd", "Cd", "Cd", "Cd", "Cd", "Cd", "Cd", "Cd", "Cd", "Cd", "Cd", "Cd", "Te", "Te", "Te", "Be", "Be", "Te", "Be", "Te", "Te", "Te", "Te", "Te", "Be", "Be", "Be", "Be", "Be", "Be", "Te", "Te", "Te", "Te", "Te", "Te", "Be", "Be", "Be", "Te", "Te", "Te", "Be", "Be", "Be", "Te", "Te", "Te", "Be", "Be", "Be", "Te", "Te", "Te", "Be", "Be", "Be", "Te", "Te", "Te", "Be", "Be", "Be", "Te", "Te", "Te", "Be", "Be", "Be", "Te", "Te", "Te", "Be", "Be", "Be", "Te", "Te", "Te", "Be", "Be", "Be", "Be", "Be", "Be", "Te", "Te", "Te", "Te", "Te", "Be", "Be", "Te", "Be", "Te", "Te", "Te", "Cd", "Cd", "Cd", "Cd", "Cd", "Cd", "Te", "Cd", "Cd", "Cd", "Cd", "Cd", "Cd", "Cd", "Cd", "Cd", "Cd", "Cd", "Cd", "Cd", "Cd", "Cd", "Cd", "Cd", "Cd", "Cd", "Cd", "Cd", "Cd", "Cd", "Cd", "Cd", "Cd"], "cartesian_positions_angstrom": [[-1.081, 1.961, -18.521], [-6.976, 1.892, -18.599], [-10.006, 2.06, -18.448], [-4.021, 1.337, -18.436], [-9.984, 5.142, -16.922], [-1.754, 5.146, -16.868], [-6.214, 5.161, -16.877], [-3.985, 3.136, -16.264], [-8.089, 2.928, -16.158], [-11.892, 2.935, -16.12], [-3.988, 5.447, -14.61], [-7.993, 5.398, -14.528], [0.011, 5.408, -14.516], [-5.989, 1.832, -14.266], [-2.003, 1.833, -14.247], [-9.992, 1.793, -14.152], [-5.989, 2.847, -12.014], [-2.005, 2.85, -12.004], [-3.997, 4.243, -11.99], [-10.0, 2.866, -11.944], [-7.993, 4.229, -11.944], [0.003, 4.229, -11.939], [-5.993, 1.416, -10.025], [-2.003, 1.415, -10.021], [-10.001, 1.407, -9.997], [-4.0, 5.664, -10.005], [-7.992, 5.679, -9.982], [-0.004, 5.678, -9.979], [-5.998, 2.828, -8.012], [-2.005, 2.828, -8.011], [-10.004, 2.832, -8.002], [-4.0, 4.248, -8.003], [-7.999, 4.244, -7.997], [-0.001, 4.243, -7.995], [-2.001, 1.415, -6.004], [-10.006, 1.415, -6.004], [-6.004, 1.415, -6.004], [0.0, 0.0, -6.004], [-8.005, 0.0, -6.004], [-4.002, 0.0, -6.004], [0.0, 4.245, -4.002], [-8.005, 4.245, -4.002], [-4.002, 4.245, -4.002], [-10.006, 2.83, -4.002], [-6.004, 2.83, -4.002], [-2.001, 2.83, -4.002], [-10.006, 1.415, -2.001], [-6.004, 1.415, -2.001], [-2.001, 1.415, -2.001], [-8.005, 0.0, -2.001], [-4.002, 0.0, -2.001], [0.0, 0.0, -2.001], [-8.005, 4.245, 0.0], [-4.002, 4.245, 0.0], [0.0, 4.245, 0.0], [-6.004, 2.83, 0.0], [-2.001, 2.83, 0.0], [-10.006, 2.83, 0.0], [-6.004, 1.415, 2.001], [-2.001, 1.415, 2.001], [-10.006, 1.415, 2.001], [-4.002, 0.0, 2.001], [0.0, 0.0, 2.001], [-8.005, 0.0, 2.001], [-4.002, 4.245, 4.002], [0.0, 4.245, 4.002], [-8.005, 4.245, 4.002], [-2.001, 2.83, 4.002], [-10.006, 2.83, 4.002], [-6.004, 2.83, 4.002], [-2.001, 1.415, 6.004], [-10.006, 1.415, 6.004], [-6.004, 1.415, 6.004], [0.0, 0.0, 6.004], [-8.005, 0.0, 6.004], [-4.002, 0.0, 6.004], [-8.009, 4.241, 7.994], [-4.0, 4.242, 7.998], [-0.002, 4.25, 8.008], [-10.014, 2.83, 8.002], [-6.006, 2.827, 8.009], [-1.997, 2.825, 8.013], [-8.022, 5.669, 9.987], [-4.001, 5.672, 9.989], [-12.006, 5.664, 10.018], [-10.014, 1.416, 9.998], [-6.013, 1.402, 10.01], [-1.995, 1.413, 10.024], [-8.025, 4.235, 11.952], [-4.004, 4.195, 11.932], [-10.03, 2.854, 11.964], [-6.045, 2.847, 11.98], [-11.996, 4.28, 12.028], [-1.951, 2.86, 12.003], [-10.048, 1.65, 14.09], [-6.064, 1.829, 14.176], [-1.944, 1.82, 14.194], [-4.001, 5.644, 14.308], [-7.989, 5.467, 14.533], [-0.047, 5.432, 14.74], [-9.623, 3.359, 16.177], [-6.513, 3.601, 16.332], [-1.579, 3.545, 16.386], [-4.062, 4.929, 17.078], [-11.506, 4.978, 17.676], [-8.416, 5.46, 17.607], [-4.068, 2.024, 18.352], [-10.161, 1.975, 18.657], [-1.09, 1.725, 18.519], [-7.075, 2.105, 18.662], [-1.119, 4.796, 20.158], [-4.082, 4.814, 20.283], [-7.019, 4.884, 20.142], [-10.047, 4.72, 20.253], [-2.592, 2.06, 21.04], [-5.551, 1.943, 21.115], [-8.57, 2.092, 21.254], [-11.612, 2.055, 21.225], [-2.568, 4.848, 22.84], [-5.607, 4.753, 22.856], [-8.556, 4.944, 22.807], [-11.59, 4.906, 22.811], [-4.112, 1.971, 23.701], [-7.069, 2.044, 23.823], [-10.123, 2.006, 23.808], [-1.129, 1.943, 23.739], [-4.056, 4.913, 25.452], [-7.123, 4.957, 25.473], [-10.089, 4.677, 25.356], [-1.03, 4.544, 25.406]]}, "structure_relaxed_in_r2scan": {"lattice_angstrom": [[0.0, 5.66, 0.0], [-12.007, 0.0, 0.0], [4.281, -0.109, 45.167]], "species": ["Cd", "Cd", "Cd", "Cd", "Cd", "Cd", "Cd", "Cd", "Cd", "Cd", "Cd", "Cd", "Cd", "Te", "Te", "Te", "Be", "Be", "Te", "Be", "Te", "Te", "Te", "Te", "Te", "Be", "Be", "Be", "Be", "Be", "Be", "Te", "Te", "Te", "Te", "Te", "Te", "Be", "Be", "Be", "Te", "Te", "Te", "Be", "Be", "Be", "Te", "Te", "Te", "Be", "Be", "Be", "Te", "Te", "Te", "Be", "Be", "Be", "Te", "Te", "Te", "Be", "Be", "Be", "Te", "Te", "Te", "Be", "Be", "Be", "Te", "Te", "Te", "Be", "Be", "Be", "Te", "Te", "Te", "Be", "Be", "Be", "Be", "Be", "Be", "Te", "Te", "Te", "Te", "Te", "Be", "Be", "Te", "Be", "Te", "Te", "Te", "Cd", "Cd", "Cd", "Cd", "Cd", "Cd", "Te", "Cd", "Cd", "Cd", "Cd", "Cd", "Cd", "Cd", "Cd", "Cd", "Cd", "Cd", "Cd", "Cd", "Cd", "Cd", "Cd", "Cd", "Cd", "Cd", "Cd", "Cd", "Cd", "Cd", "Cd", "Cd", "Cd"], "cartesian_positions_angstrom": [[-1.195, 2.077, -18.512], [-7.011, 1.994, -18.72], [-10.049, 2.136, -18.483], [-4.096, 1.408, -18.457], [-10.013, 5.016, -16.947], [-1.853, 5.133, -16.881], [-6.09, 5.15, -16.864], [-3.887, 3.043, -16.172], [-8.026, 2.924, -16.156], [-12.02, 2.924, -16.08], [-3.966, 5.398, -14.601], [-8.006, 5.365, -14.572], [0.017, 5.369, -14.542], [-5.991, 1.783, -14.234], [-1.985, 1.764, -14.115], [-9.991, 1.767, -14.191], [-5.996, 2.846, -11.989], [-1.998, 2.858, -11.938], [-4.001, 4.238, -11.962], [-9.997, 2.851, -11.958], [-7.998, 4.226, -11.956], [0.012, 4.229, -11.929], [-6.0, 1.408, -10.016], [-1.999, 1.404, -9.99], [-9.997, 1.404, -10.002], [-4.002, 5.671, -9.991], [-7.997, 5.672, -9.99], [0.007, 5.678, -9.976], [-6.001, 2.829, -8.009], [-2.001, 2.83, -8.0], [-10.002, 2.832, -8.003], [-4.002, 4.243, -8.0], [-8.001, 4.243, -8.002], [0.002, 4.241, -7.995], [-2.001, 1.415, -6.004], [-10.006, 1.415, -6.004], [-6.004, 1.415, -6.004], [0.0, 0.0, -6.004], [-8.005, 0.0, -6.004], [-4.002, 0.0, -6.004], [0.0, 4.245, -4.002], [-8.005, 4.245, -4.002], [-4.002, 4.245, -4.002], [-10.006, 2.83, -4.002], [-6.004, 2.83, -4.002], [-2.001, 2.83, -4.002], [-10.006, 1.415, -2.001], [-6.004, 1.415, -2.001], [-2.001, 1.415, -2.001], [-8.005, 0.0, -2.001], [-4.002, 0.0, -2.001], [0.0, 0.0, -2.001], [-8.005, 4.245, 0.0], [-4.002, 4.245, 0.0], [0.0, 4.245, 0.0], [-6.004, 2.83, 0.0], [-2.001, 2.83, 0.0], [-10.006, 2.83, 0.0], [-6.004, 1.415, 2.001], [-2.001, 1.415, 2.001], [-10.006, 1.415, 2.001], [-4.002, 0.0, 2.001], [0.0, 0.0, 2.001], [-8.005, 0.0, 2.001], [-4.002, 4.245, 4.002], [0.0, 4.245, 4.002], [-8.005, 4.245, 4.002], [-2.001, 2.83, 4.002], [-10.006, 2.83, 4.002], [-6.004, 2.83, 4.002], [-2.001, 1.415, 6.004], [-10.006, 1.415, 6.004], [-6.004, 1.415, 6.004], [0.0, 0.0, 6.004], [-8.005, 0.0, 6.004], [-4.002, 0.0, 6.004], [-8.005, 4.248, 7.994], [-4.002, 4.245, 7.992], [-0.003, 4.251, 8.001], [-10.009, 2.842, 7.989], [-6.005, 2.833, 8.002], [-1.999, 2.832, 8.006], [-8.017, 5.685, 9.978], [-3.999, 5.677, 9.975], [-11.998, 5.683, 9.992], [-10.009, 1.426, 9.974], [-6.007, 1.407, 9.997], [-1.995, 1.412, 10.008], [-8.022, 4.26, 11.943], [-3.999, 4.2, 11.909], [-10.012, 2.86, 11.934], [-6.051, 2.87, 11.943], [-11.99, 4.276, 11.977], [-1.945, 2.87, 11.964], [-10.022, 1.598, 14.023], [-6.08, 1.84, 14.135], [-1.895, 1.843, 14.168], [-3.982, 5.727, 14.22], [-7.938, 5.431, 14.581], [-0.061, 5.383, 14.683], [-9.794, 3.445, 16.027], [-6.466, 3.525, 16.368], [-1.66, 3.523, 16.443], [-4.075, 5.035, 16.977], [-11.546, 5.103, 17.578], [-8.404, 5.333, 17.597], [-4.086, 2.095, 18.306], [-10.146, 1.958, 18.546], [-1.125, 1.733, 18.537], [-7.075, 2.028, 18.645], [-1.087, 4.725, 20.122], [-4.04, 4.872, 20.28], [-7.011, 4.893, 20.177], [-10.052, 4.665, 20.235], [-2.591, 1.993, 21.069], [-5.537, 2.007, 21.101], [-8.58, 2.053, 21.273], [-11.59, 2.048, 21.251], [-2.536, 4.778, 22.973], [-5.582, 4.765, 22.963], [-8.566, 4.937, 22.873], [-11.592, 4.885, 22.918], [-4.131, 1.972, 23.752], [-7.08, 2.088, 23.904], [-10.125, 1.995, 23.95], [-1.149, 1.889, 23.833], [-4.062, 4.893, 25.62], [-7.113, 5.038, 25.625], [-10.044, 4.736, 25.49], [-1.009, 4.385, 25.646]]}}, {"contact_face": "(10-10)", "contact_strains_percent": [3.9, -4.6], "area_angstrom2": 68.0, "formula": "Be38Cd39Te45", "electron_barrier_eV": 2.09, "hole_barrier_eV": 0.31, "interface_energy_J_per_m2": 0.17, "k_mesh": [6, 2, 1], "largest_force_eV_per_angstrom": 0.037, "relaxation_settled": true, "thickest_mixed_layer_angstrom": 2.4, "contact_atoms": 39, "contact_atoms_over_3.6_angstrom_from_the_semiconductors": 26, "structure_from_the_learned_potential": {"lattice_angstrom": [[0.0, 5.66, 0.0], [-12.007, 0.0, 0.0], [-1.851, 0.412, 42.73]], "species": ["Cd", "Cd", "Cd", "Cd", "Cd", "Cd", "Cd", "Te", "Cd", "Cd", "Cd", "Te", "Cd", "Cd", "Te", "Te", "Te", "Be", "Be", "Te", "Be", "Be", "Te", "Te", "Te", "Te", "Te", "Be", "Be", "Be", "Be", "Be", "Be", "Te", "Te", "Te", "Te", "Te", "Te", "Be", "Be", "Be", "Te", "Te", "Te", "Be", "Be", "Be", "Te", "Te", "Te", "Be", "Be", "Be", "Te", "Te", "Te", "Be", "Be", "Be", "Te", "Te", "Te", "Be", "Be", "Be", "Te", "Te", "Te", "Be", "Be", "Be", "Te", "Te", "Te", "Be", "Be", "Be", "Te", "Te", "Te", "Be", "Be", "Be", "Be", "Te", "Be", "Be", "Te", "Te", "Te", "Te", "Te", "Be", "Cd", "Cd", "Cd", "Cd", "Cd", "Te", "Cd", "Cd", "Cd", "Cd", "Cd", "Cd", "Cd", "Cd", "Cd", "Cd", "Cd", "Cd", "Cd", "Cd", "Cd", "Cd", "Cd", "Cd", "Cd", "Cd", "Cd", "Cd"], "cartesian_positions_angstrom": [[-4.708, 5.055, -20.313], [-10.398, 5.183, -19.572], [-10.415, 2.389, -19.478], [-5.287, 2.265, -19.848], [-3.055, 0.959, -18.315], [-7.021, 0.65, -18.295], [-12.085, 6.513, -17.57], [-8.187, 4.367, -16.68], [-11.02, 3.727, -16.754], [-5.792, 2.746, -16.791], [-1.715, 2.944, -16.383], [-3.844, 4.757, -16.293], [-11.938, 5.449, -14.565], [-8.063, 5.692, -14.216], [-10.079, 1.911, -14.316], [-5.82, 1.624, -14.116], [-2.05, 1.53, -13.946], [-3.966, 0.123, -14.045], [-10.049, 2.8, -12.045], [-3.985, 4.323, -12.04], [-5.955, 2.877, -12.028], [-1.992, 2.884, -11.953], [-11.995, 4.232, -11.968], [-8.014, 4.162, -11.912], [-10.005, 1.39, -10.033], [-5.994, 1.423, -10.026], [-2.004, 1.436, -9.979], [-3.996, 5.684, -10.009], [-7.997, 5.656, -9.995], [-0.008, 5.673, -10.006], [-10.006, 2.819, -8.028], [-6.001, 2.828, -8.015], [-2.002, 2.842, -7.992], [-4.004, 4.252, -8.008], [-8.002, 4.242, -7.991], [0.004, 4.247, -8.001], [-2.001, 1.415, -6.004], [-10.006, 1.415, -6.004], [-6.004, 1.415, -6.004], [0.0, 0.0, -6.004], [-8.005, 0.0, -6.004], [-4.002, 0.0, -6.004], [0.0, 4.245, -4.002], [-8.005, 4.245, -4.002], [-4.002, 4.245, -4.002], [-10.006, 2.83, -4.002], [-6.004, 2.83, -4.002], [-2.001, 2.83, -4.002], [-10.006, 1.415, -2.001], [-6.004, 1.415, -2.001], [-2.001, 1.415, -2.001], [-8.005, 0.0, -2.001], [-4.002, 0.0, -2.001], [0.0, 0.0, -2.001], [-8.005, 4.245, 0.0], [-4.002, 4.245, 0.0], [0.0, 4.245, 0.0], [-6.004, 2.83, 0.0], [-2.001, 2.83, 0.0], [-10.006, 2.83, 0.0], [-6.004, 1.415, 2.001], [-2.001, 1.415, 2.001], [-10.006, 1.415, 2.001], [-4.002, 0.0, 2.001], [0.0, 0.0, 2.001], [-8.005, 0.0, 2.001], [-4.002, 4.245, 4.002], [0.0, 4.245, 4.002], [-8.005, 4.245, 4.002], [-2.001, 2.83, 4.002], [-10.006, 2.83, 4.002], [-6.004, 2.83, 4.002], [-2.001, 1.415, 6.004], [-10.006, 1.415, 6.004], [-6.004, 1.415, 6.004], [0.0, 0.0, 6.004], [-8.005, 0.0, 6.004], [-4.002, 0.0, 6.004], [-8.007, 4.228, 8.015], [-0.008, 4.252, 7.997], [-3.998, 4.255, 7.999], [-10.009, 2.836, 8.002], [-6.008, 2.837, 8.011], [-2.001, 2.84, 8.015], [-8.021, 5.62, 10.026], [-9.987, 1.374, 9.944], [0.006, 5.709, 9.965], [-4.002, 5.727, 9.954], [-6.035, 1.373, 9.969], [-1.995, 1.499, 10.07], [-3.949, 4.379, 11.959], [-0.053, 4.412, 12.017], [-7.988, 4.56, 12.267], [-1.995, 3.034, 12.069], [-9.985, 2.576, 12.542], [-6.013, 2.53, 12.564], [-4.233, 0.424, 14.115], [-11.623, 0.552, 14.123], [-8.751, 0.684, 14.409], [-1.968, 2.112, 14.313], [-8.587, 3.426, 15.898], [-6.247, 1.936, 15.28], [-3.631, 3.779, 16.143], [-11.229, 4.399, 16.558], [-10.852, 1.561, 16.747], [-4.467, 0.69, 17.185], [-1.664, -0.095, 17.837], [-7.736, 0.246, 17.223], [-1.439, 2.74, 17.92], [-6.063, 3.294, 17.798], [-10.012, 0.163, 19.184], [-4.68, -0.671, 19.863], [-10.588, 3.071, 19.364], [-3.877, 2.159, 19.764], [-1.585, 4.08, 20.714], [-7.771, 4.08, 19.998], [-0.737, 1.229, 20.435], [-7.082, 1.321, 19.932], [-9.672, 4.326, 22.382], [-4.21, 3.5, 22.555], [-9.909, 1.496, 21.769], [-3.133, 0.572, 22.246]]}, "structure_relaxed_in_r2scan": {"lattice_angstrom": [[0.0, 5.66, 0.0], [-12.007, 0.0, 0.0], [-1.709, 0.449, 42.924]], "species": ["Cd", "Cd", "Cd", "Cd", "Cd", "Cd", "Cd", "Te", "Cd", "Cd", "Cd", "Te", "Cd", "Cd", "Te", "Te", "Te", "Be", "Be", "Te", "Be", "Be", "Te", "Te", "Te", "Te", "Te", "Be", "Be", "Be", "Be", "Be", "Be", "Te", "Te", "Te", "Te", "Te", "Te", "Be", "Be", "Be", "Te", "Te", "Te", "Be", "Be", "Be", "Te", "Te", "Te", "Be", "Be", "Be", "Te", "Te", "Te", "Be", "Be", "Be", "Te", "Te", "Te", "Be", "Be", "Be", "Te", "Te", "Te", "Be", "Be", "Be", "Te", "Te", "Te", "Be", "Be", "Be", "Te", "Te", "Te", "Be", "Be", "Be", "Be", "Te", "Be", "Be", "Te", "Te", "Te", "Te", "Te", "Be", "Cd", "Cd", "Cd", "Cd", "Cd", "Te", "Cd", "Cd", "Cd", "Cd", "Cd", "Cd", "Cd", "Cd", "Cd", "Cd", "Cd", "Cd", "Cd", "Cd", "Cd", "Cd", "Cd", "Cd", "Cd", "Cd", "Cd", "Cd"], "cartesian_positions_angstrom": [[-4.666, 5.088, -20.375], [-10.577, 5.175, -19.675], [-10.428, 2.368, -19.472], [-5.27, 2.338, -19.775], [-3.024, 1.0, -18.266], [-6.802, 0.454, -18.344], [-12.097, 6.552, -17.535], [-8.151, 4.35, -16.66], [-11.002, 3.759, -16.802], [-5.788, 2.646, -16.77], [-1.717, 2.986, -16.343], [-3.884, 4.759, -16.265], [-11.933, 5.442, -14.557], [-8.039, 5.684, -14.213], [-10.065, 1.909, -14.335], [-5.814, 1.63, -14.08], [-2.049, 1.529, -13.93], [-3.968, 0.127, -14.008], [-10.058, 2.789, -12.031], [-3.984, 4.32, -12.02], [-5.961, 2.889, -11.995], [-1.997, 2.879, -11.93], [-11.996, 4.224, -11.96], [-8.03, 4.159, -11.908], [-10.009, 1.382, -10.027], [-5.995, 1.418, -10.019], [-2.004, 1.429, -9.972], [-3.996, 5.683, -9.994], [-8.0, 5.653, -9.986], [-0.01, 5.67, -9.995], [-10.007, 2.822, -8.023], [-6.002, 2.829, -8.009], [-2.002, 2.84, -7.987], [-4.004, 4.249, -8.004], [-8.004, 4.241, -7.99], [0.001, 4.243, -8.0], [-2.001, 1.415, -6.004], [-10.006, 1.415, -6.004], [-6.004, 1.415, -6.004], [0.0, 0.0, -6.004], [-8.005, 0.0, -6.004], [-4.002, 0.0, -6.004], [0.0, 4.245, -4.002], [-8.005, 4.245, -4.002], [-4.002, 4.245, -4.002], [-10.006, 2.83, -4.002], [-6.004, 2.83, -4.002], [-2.001, 2.83, -4.002], [-10.006, 1.415, -2.001], [-6.004, 1.415, -2.001], [-2.001, 1.415, -2.001], [-8.005, 0.0, -2.001], [-4.002, 0.0, -2.001], [0.0, 0.0, -2.001], [-8.005, 4.245, 0.0], [-4.002, 4.245, 0.0], [0.0, 4.245, 0.0], [-6.004, 2.83, 0.0], [-2.001, 2.83, 0.0], [-10.006, 2.83, 0.0], [-6.004, 1.415, 2.001], [-2.001, 1.415, 2.001], [-10.006, 1.415, 2.001], [-4.002, 0.0, 2.001], [0.0, 0.0, 2.001], [-8.005, 0.0, 2.001], [-4.002, 4.245, 4.002], [0.0, 4.245, 4.002], [-8.005, 4.245, 4.002], [-2.001, 2.83, 4.002], [-10.006, 2.83, 4.002], [-6.004, 2.83, 4.002], [-2.001, 1.415, 6.004], [-10.006, 1.415, 6.004], [-6.004, 1.415, 6.004], [0.0, 0.0, 6.004], [-8.005, 0.0, 6.004], [-4.002, 0.0, 6.004], [-8.012, 4.216, 8.004], [-0.01, 4.248, 7.994], [-3.996, 4.247, 7.988], [-10.012, 2.835, 7.992], [-6.008, 2.84, 7.996], [-2.0, 2.843, 7.993], [-8.033, 5.606, 9.998], [-9.991, 1.362, 9.932], [-0.0, 5.705, 9.951], [-4.007, 5.725, 9.927], [-6.05, 1.354, 9.932], [-2.002, 1.496, 10.029], [-3.978, 4.372, 11.926], [-0.074, 4.418, 12.006], [-7.977, 4.507, 12.237], [-2.02, 3.042, 11.986], [-10.017, 2.564, 12.519], [-5.984, 2.45, 12.534], [-4.208, 0.344, 14.15], [-11.617, 0.587, 14.126], [-8.767, 0.651, 14.346], [-1.999, 2.085, 14.2], [-8.605, 3.401, 15.901], [-6.269, 1.9, 15.232], [-3.518, 3.691, 16.125], [-11.223, 4.437, 16.62], [-10.926, 1.602, 16.829], [-4.58, 0.561, 17.145], [-1.695, 0.062, 17.681], [-7.863, 0.307, 17.193], [-1.392, 2.902, 18.058], [-6.09, 3.306, 17.734], [-9.956, 0.281, 19.312], [-4.637, -0.68, 19.886], [-10.613, 3.189, 19.622], [-3.868, 2.156, 19.647], [-1.555, 4.024, 20.894], [-7.701, 4.113, 20.104], [-0.698, 1.185, 20.484], [-7.056, 1.32, 20.022], [-9.561, 4.34, 22.665], [-4.114, 3.468, 22.572], [-9.85, 1.501, 22.026], [-3.143, 0.633, 22.299]]}}, {"contact_face": "(0001)", "contact_strains_percent": [3.9, -4.6], "area_angstrom2": 90.6, "formula": "Be44Cd65Te53", "electron_barrier_eV": 1.82, "hole_barrier_eV": 0.59, "interface_energy_J_per_m2": 0.27, "k_mesh": [6, 2, 1], "largest_force_eV_per_angstrom": 0.045, "relaxation_settled": true, "thickest_mixed_layer_angstrom": 2.6, "contact_atoms": 65, "contact_atoms_over_3.6_angstrom_from_the_semiconductors": 46, "structure_from_the_learned_potential": {"lattice_angstrom": [[0.0, 5.66, 0.0], [-16.009, 0.0, 0.0], [-5.281, 1.247, 42.209]], "species": ["Cd", "Cd", "Cd", "Cd", "Cd", "Cd", "Cd", "Cd", "Cd", "Cd", "Cd", "Cd", "Cd", "Cd", "Te", "Cd", "Cd", "Cd", "Cd", "Cd", "Cd", "Cd", "Cd", "Cd", "Te", "Te", "Te", "Te", "Be", "Te", "Be", "Te", "Te", "Be", "Te", "Be", "Be", "Be", "Be", "Be", "Te", "Te", "Te", "Te", "Te", "Te", "Te", "Te", "Be", "Be", "Be", "Be", "Te", "Te", "Te", "Te", "Be", "Be", "Be", "Be", "Te", "Te", "Te", "Te", "Be", "Be", "Be", "Be", "Te", "Te", "Te", "Te", "Be", "Be", "Be", "Be", "Te", "Te", "Te", "Te", "Be", "Be", "Be", "Be", "Te", "Te", "Te", "Te", "Be", "Be", "Be", "Be", "Te", "Te", "Te", "Te", "Be", "Be", "Be", "Be", "Te", "Te", "Te", "Te", "Be", "Be", "Be", "Be", "Be", "Be", "Te", "Be", "Te", "Be", "Te", "Te", "Te", "Te", "Te", "Te", "Cd", "Cd", "Cd", "Cd", "Cd", "Cd", "Cd", "Cd", "Cd", "Cd", "Cd", "Cd", "Cd", "Cd", "Cd", "Cd", "Cd", "Cd", "Cd", "Cd", "Cd", "Cd", "Cd", "Cd", "Cd", "Cd", "Cd", "Cd", "Cd", "Cd", "Cd", "Cd", "Cd", "Cd", "Cd", "Cd", "Cd", "Cd", "Cd", "Cd", "Cd", "Cd"], "cartesian_positions_angstrom": [[-5.474, 2.136, -18.005], [-11.198, 1.851, -17.865], [-2.944, 0.54, -18.166], [-0.288, 1.96, -18.108], [-8.23, 3.503, -17.635], [-0.362, 4.797, -17.674], [-13.724, 3.356, -17.849], [-8.431, 0.661, -17.373], [-2.915, 3.424, -17.337], [-5.616, 5.04, -17.376], [-13.842, 0.514, -17.111], [-11.259, 4.679, -16.887], [-9.785, 2.448, -15.309], [-5.906, 3.248, -15.222], [-2.028, 1.804, -14.939], [-12.472, 1.232, -14.526], [-7.203, 0.742, -14.599], [-4.362, 0.231, -14.654], [-15.344, 0.801, -14.504], [-9.931, 5.283, -14.383], [-13.987, 2.675, -12.542], [-10.112, 2.621, -12.476], [-6.02, 2.568, -12.459], [-1.988, 2.808, -12.318], [-15.945, 4.672, -12.296], [-12.041, 4.716, -12.255], [-7.99, 4.636, -12.217], [-4.077, 4.594, -12.121], [-15.949, 5.671, -10.053], [-13.988, 1.44, -9.965], [-12.013, 5.692, -10.015], [-10.004, 1.405, -9.953], [-1.982, 1.362, -9.939], [-8.018, 5.68, -9.995], [-6.019, 1.395, -9.919], [-4.019, 5.684, -9.962], [-1.982, 2.838, -7.998], [-14.004, 2.848, -7.991], [-10.016, 2.855, -7.987], [-6.011, 2.86, -7.979], [-15.997, 4.249, -8.034], [-12.008, 4.255, -8.025], [-8.014, 4.245, -8.014], [-3.996, 4.233, -8.001], [-14.008, 1.415, -6.004], [-10.006, 1.415, -6.004], [-6.004, 1.415, -6.004], [-2.001, 1.415, -6.004], [-12.007, 0.0, -6.004], [-8.005, 0.0, -6.004], [-4.002, 0.0, -6.004], [0.0, 0.0, -6.004], [-12.007, 4.245, -4.002], [-8.005, 4.245, -4.002], [-4.002, 4.245, -4.002], [0.0, 4.245, -4.002], [-10.006, 2.83, -4.002], [-6.004, 2.83, -4.002], [-2.001, 2.83, -4.002], [-14.008, 2.83, -4.002], [-10.006, 1.415, -2.001], [-6.004, 1.415, -2.001], [-2.001, 1.415, -2.001], [-14.008, 1.415, -2.001], [-8.005, 0.0, -2.001], [-4.002, 0.0, -2.001], [0.0, 0.0, -2.001], [-12.007, 0.0, -2.001], [-8.005, 4.245, 0.0], [-4.002, 4.245, 0.0], [0.0, 4.245, 0.0], [-12.007, 4.245, 0.0], [-6.004, 2.83, 0.0], [-2.001, 2.83, 0.0], [-14.008, 2.83, 0.0], [-10.006, 2.83, 0.0], [-6.004, 1.415, 2.001], [-2.001, 1.415, 2.001], [-14.008, 1.415, 2.001], [-10.006, 1.415, 2.001], [-4.002, 0.0, 2.001], [0.0, 0.0, 2.001], [-12.007, 0.0, 2.001], [-8.005, 0.0, 2.001], [-4.002, 4.245, 4.002], [0.0, 4.245, 4.002], [-12.007, 4.245, 4.002], [-8.005, 4.245, 4.002], [-2.001, 2.83, 4.002], [-14.008, 2.83, 4.002], [-10.006, 2.83, 4.002], [-6.004, 2.83, 4.002], [-2.001, 1.415, 6.004], [-14.008, 1.415, 6.004], [-10.006, 1.415, 6.004], [-6.004, 1.415, 6.004], [0.0, 0.0, 6.004], [-12.007, 0.0, 6.004], [-8.005, 0.0, 6.004], [-4.002, 0.0, 6.004], [-16.011, 4.244, 8.009], [-12.008, 4.243, 8.019], [-8.006, 4.247, 8.017], [-4.01, 4.251, 8.023], [-2.01, 2.848, 7.989], [-14.008, 2.847, 7.993], [-10.006, 2.844, 7.992], [-6.01, 2.844, 8.005], [-16.0, 5.692, 9.974], [-12.016, 5.688, 9.996], [-2.006, 1.395, 9.942], [-4.025, 5.702, 9.994], [-10.011, 1.39, 9.941], [-8.004, 5.671, 10.009], [-14.006, 1.419, 9.969], [-6.017, 1.43, 9.994], [-15.929, 4.542, 12.153], [-12.019, 4.663, 12.244], [-7.966, 4.684, 12.251], [-4.062, 4.665, 12.22], [-2.062, 2.653, 12.499], [-9.934, 2.68, 12.461], [-13.904, 2.455, 12.644], [-6.073, 2.587, 12.638], [-1.818, 0.17, 13.831], [-14.043, 5.675, 14.268], [-10.047, 0.307, 14.045], [-5.371, 0.492, 14.556], [-2.563, 2.391, 15.436], [-10.566, 3.012, 15.502], [-7.842, 1.851, 15.424], [-13.447, 2.664, 15.519], [-5.336, 3.429, 15.589], [-16.062, 3.955, 15.939], [-8.07, 4.696, 15.892], [-11.838, 5.672, 16.36], [-15.93, 1.104, 16.388], [-3.037, 5.152, 16.374], [-7.038, 3.25, 18.406], [-7.104, 0.45, 18.4], [-9.794, 4.666, 18.689], [-12.451, 3.307, 18.324], [-9.794, 1.846, 18.437], [-12.474, 0.502, 19.213], [-15.091, 4.834, 18.833], [-1.752, 3.357, 18.694], [-15.037, 2.01, 19.107], [-1.825, 0.546, 19.0], [-4.522, 4.758, 18.931], [-4.364, 1.877, 17.995], [-9.072, 3.283, 21.4], [-9.081, 0.456, 21.331], [-11.742, 4.748, 21.725], [-14.406, 3.38, 21.74], [-11.78, 1.913, 21.779], [-14.554, 0.547, 22.177], [-1.094, 4.725, 21.693], [-3.735, 3.253, 21.346], [-1.163, 1.884, 21.714], [-3.804, 0.459, 21.821], [-6.448, 4.685, 21.408], [-6.382, 1.842, 21.236]]}, "structure_relaxed_in_r2scan": {"lattice_angstrom": [[0.0, 5.66, 0.0], [-16.009, 0.0, 0.0], [-5.139, 1.598, 42.984]], "species": ["Cd", "Cd", "Cd", "Cd", "Cd", "Cd", "Cd", "Cd", "Cd", "Cd", "Cd", "Cd", "Cd", "Cd", "Te", "Cd", "Cd", "Cd", "Cd", "Cd", "Cd", "Cd", "Cd", "Cd", "Te", "Te", "Te", "Te", "Be", "Te", "Be", "Te", "Te", "Be", "Te", "Be", "Be", "Be", "Be", "Be", "Te", "Te", "Te", "Te", "Te", "Te", "Te", "Te", "Be", "Be", "Be", "Be", "Te", "Te", "Te", "Te", "Be", "Be", "Be", "Be", "Te", "Te", "Te", "Te", "Be", "Be", "Be", "Be", "Te", "Te", "Te", "Te", "Be", "Be", "Be", "Be", "Te", "Te", "Te", "Te", "Be", "Be", "Be", "Be", "Te", "Te", "Te", "Te", "Be", "Be", "Be", "Be", "Te", "Te", "Te", "Te", "Be", "Be", "Be", "Be", "Te", "Te", "Te", "Te", "Be", "Be", "Be", "Be", "Be", "Be", "Te", "Be", "Te", "Be", "Te", "Te", "Te", "Te", "Te", "Te", "Cd", "Cd", "Cd", "Cd", "Cd", "Cd", "Cd", "Cd", "Cd", "Cd", "Cd", "Cd", "Cd", "Cd", "Cd", "Cd", "Cd", "Cd", "Cd", "Cd", "Cd", "Cd", "Cd", "Cd", "Cd", "Cd", "Cd", "Cd", "Cd", "Cd", "Cd", "Cd", "Cd", "Cd", "Cd", "Cd", "Cd", "Cd", "Cd", "Cd", "Cd", "Cd"], "cartesian_positions_angstrom": [[-5.58, 2.135, -18.264], [-11.191, 1.806, -17.988], [-3.018, 0.526, -18.272], [-0.285, 1.903, -17.866], [-8.324, 3.466, -18.006], [-0.336, 4.728, -18.099], [-13.662, 3.384, -18.074], [-8.324, 0.597, -17.512], [-2.956, 3.388, -17.54], [-5.61, 5.002, -17.427], [-13.774, 0.508, -17.021], [-11.207, 4.643, -16.945], [-9.748, 2.276, -15.335], [-5.758, 3.244, -15.202], [-2.044, 1.77, -14.967], [-12.394, 1.093, -14.364], [-7.246, 0.779, -14.623], [-4.437, 0.229, -14.606], [-15.298, 0.889, -14.447], [-9.911, 5.104, -14.414], [-14.011, 2.686, -12.54], [-10.106, 2.649, -12.491], [-6.003, 2.581, -12.438], [-1.981, 2.788, -12.346], [-15.968, 4.687, -12.297], [-12.066, 4.689, -12.154], [-7.969, 4.646, -12.18], [-4.052, 4.589, -12.077], [-15.954, 5.67, -10.034], [-14.008, 1.448, -9.94], [-12.03, 5.72, -9.954], [-10.014, 1.42, -9.951], [-1.976, 1.372, -9.936], [-8.024, 5.694, -9.966], [-6.016, 1.392, -9.903], [-4.009, 5.688, -9.929], [-1.981, 2.838, -7.992], [-14.014, 2.853, -7.979], [-10.017, 2.861, -7.984], [-6.009, 2.864, -7.973], [-16.003, 4.249, -8.025], [-12.013, 4.251, -8.004], [-8.015, 4.246, -8.005], [-3.994, 4.229, -7.989], [-14.008, 1.415, -6.004], [-10.006, 1.415, -6.004], [-6.004, 1.415, -6.004], [-2.001, 1.415, -6.004], [-12.007, 0.0, -6.004], [-8.005, 0.0, -6.004], [-4.002, 0.0, -6.004], [0.0, 0.0, -6.004], [-12.007, 4.245, -4.002], [-8.005, 4.245, -4.002], [-4.002, 4.245, -4.002], [0.0, 4.245, -4.002], [-10.006, 2.83, -4.002], [-6.004, 2.83, -4.002], [-2.001, 2.83, -4.002], [-14.008, 2.83, -4.002], [-10.006, 1.415, -2.001], [-6.004, 1.415, -2.001], [-2.001, 1.415, -2.001], [-14.008, 1.415, -2.001], [-8.005, 0.0, -2.001], [-4.002, 0.0, -2.001], [0.0, 0.0, -2.001], [-12.007, 0.0, -2.001], [-8.005, 4.245, 0.0], [-4.002, 4.245, 0.0], [0.0, 4.245, 0.0], [-12.007, 4.245, 0.0], [-6.004, 2.83, 0.0], [-2.001, 2.83, 0.0], [-14.008, 2.83, 0.0], [-10.006, 2.83, 0.0], [-6.004, 1.415, 2.001], [-2.001, 1.415, 2.001], [-14.008, 1.415, 2.001], [-10.006, 1.415, 2.001], [-4.002, 0.0, 2.001], [0.0, 0.0, 2.001], [-12.007, 0.0, 2.001], [-8.005, 0.0, 2.001], [-4.002, 4.245, 4.002], [0.0, 4.245, 4.002], [-12.007, 4.245, 4.002], [-8.005, 4.245, 4.002], [-2.001, 2.83, 4.002], [-14.008, 2.83, 4.002], [-10.006, 2.83, 4.002], [-6.004, 2.83, 4.002], [-2.001, 1.415, 6.004], [-14.008, 1.415, 6.004], [-10.006, 1.415, 6.004], [-6.004, 1.415, 6.004], [0.0, 0.0, 6.004], [-12.007, 0.0, 6.004], [-8.005, 0.0, 6.004], [-4.002, 0.0, 6.004], [-16.011, 4.244, 8.004], [-12.013, 4.238, 8.003], [-8.013, 4.238, 7.992], [-4.014, 4.239, 7.989], [-2.006, 2.857, 7.969], [-14.012, 2.853, 7.978], [-10.01, 2.848, 7.972], [-6.018, 2.854, 7.976], [-16.01, 5.692, 9.966], [-12.023, 5.691, 9.96], [-2.014, 1.399, 9.902], [-4.039, 5.711, 9.921], [-10.016, 1.387, 9.901], [-8.016, 5.656, 9.968], [-14.016, 1.42, 9.942], [-6.036, 1.426, 9.934], [-15.964, 4.549, 12.155], [-12.034, 4.661, 12.196], [-7.986, 4.632, 12.187], [-4.102, 4.63, 12.098], [-2.093, 2.643, 12.449], [-9.987, 2.643, 12.435], [-13.919, 2.459, 12.604], [-6.084, 2.532, 12.588], [-1.958, 0.156, 13.749], [-14.096, 5.684, 14.188], [-10.016, 0.251, 13.991], [-5.41, 0.424, 14.441], [-2.535, 2.443, 15.355], [-10.627, 2.874, 15.416], [-7.878, 1.753, 15.551], [-13.528, 2.646, 15.472], [-5.365, 3.354, 15.483], [-16.08, 3.964, 16.344], [-8.113, 4.605, 15.868], [-11.965, 5.538, 16.248], [-15.973, 1.111, 16.387], [-3.092, 5.16, 16.349], [-6.914, 3.226, 18.381], [-7.035, 0.432, 18.609], [-9.733, 4.644, 18.877], [-12.426, 3.233, 18.277], [-9.691, 1.851, 18.544], [-12.381, 0.412, 19.206], [-15.061, 4.773, 19.357], [-1.73, 3.336, 19.175], [-14.922, 1.973, 19.339], [-1.728, 0.538, 19.069], [-4.442, 4.77, 19.041], [-4.238, 1.903, 17.926], [-9.023, 3.411, 21.998], [-8.968, 0.582, 21.415], [-11.682, 4.824, 22.026], [-14.409, 3.376, 22.35], [-11.714, 1.997, 21.78], [-14.457, 0.557, 22.225], [-1.142, 4.749, 22.024], [-3.78, 3.221, 21.528], [-1.234, 1.908, 22.54], [-3.834, 0.421, 22.237], [-6.371, 4.737, 21.357], [-6.395, 1.923, 22.14]]}}], "notes_on_the_results": {"notes": ["in cells 1, 2 and 3 the two interfaces together are rich in the semiconductor's anions, as the search could choose among a face's endings and add atoms; a real contact with fewer to draw on could have another barrier", "in all of its cells the two crystals have mixed, so the interface isn't abrupt: the barrier there is that of the mixed layer found, and not of the contact's own crystal and face, and the interface energy includes the heat of that reaction, as far as this thin cell and short search let it go", "the search could add or remove atoms at the chemical potentials given, as if from a reservoir, and the interface energy includes what that gained; had the two crystals been their only source, with pure elements left over, the same cells would give 0.58 J/m², or less if those elements reacted in turn", "in cell 2 the thin contact has sheared, changed its structure or lost its order, as most atoms in its middle have left its crystal's sites, and the interface energy includes what that gained"]}, "run_times": ["structure search with the learned potential PET-MAD, 3 runs (122 to 162 atoms): 322 to 590 s each on 16 vCPUs (AMD EPYC, Intel Xeon).", "r²SCAN relaxation in our DFT code, 3 runs (122 to 162 atoms): 232 to 516 s each on 16 vCPUs (AMD EPYC, Intel Xeon).", "r²SCAN single point in our DFT code (130 atoms): 1,607 s on 16 vCPUs (Intel Xeon).", "r²SCAN single point in our DFT code (122 atoms): 290 s on 16 vCPUs (AMD EPYC).", "r²SCAN single point in our DFT code (162 atoms): 373 s on 60 vCPUs (Intel Xeon)."]}